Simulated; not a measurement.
{"material": "amorphous SiO₂/largely crystalline HfO₂ with an oxide layer of 50% Ba and 50% Nb", "family": "dipole layers between amorphous silica and largely crystalline hafnia", "design": {"dopant": "Ba", "codopant": "Nb", "share": 50}, "added_cations_1e14_per_cm2": {"Ba": 3.63, "Nb": 3.63}, "method": "Learned potentials made this structure. NEP89 quenched the two films, and PET-MAD relaxed them, and then, with every mass set to 25 u, melted the middle of the stack at 5000 K, held it at 3200 K for 4.5 ps, cooled it to 1400 K in 9 ps and then to 100 K, and relaxed it. r²SCAN at 500 eV (PAW, Γ point, dipole correction) then relaxed it for up to 12 steps, towards 0.12 eV/Å. Atoms tagged 0 stayed where the potentials put them, and those tagged 2 moved as one body. The undoped stacks' and crystalline oxides' values were calculated beforehand in the DFT code, with the same PAW files. A threshold shift is the vacuum step of a blank, which is the same stack with a layer of HfO₂, less this stack's.", "check_against_measurements": "This method missed its check: for six elements, differences between mean shifts were 0.32 V off, where 0.25 was allowed and predicting no change gives 0.44. That supports a large change's direction, and not its size. The other quantities are unchecked. No measured shift was compared for Ba. No measured shift was compared for Nb.", "limits": "There is no silicon channel, gate metal or fixed charge, and the layer was put at the interface by hand. The potentials have no explicit long-range electrostatics. PET-MAD's energies favour large dipoles more than r²SCAN's do, so it probably exaggerates differences between layers. The slab's free faces can set its gap. The melt's height is fixed by an assumed volume for each oxide, which the added thickness mostly repeats.", "note": "This is one small glass. Its step scatters from glass to glass by 0.6 to 1.2 V, depending on the layer, so only the mean of many is a prediction. A state's shares are as the DFT code divides it among the atoms, and another division would give other shares.", "zero_of_the_shifts": "The blank only adds HfO₂ to HfO₂, which should shift nothing, yet its vacuum step lies 0.26 ± 0.05 V from that of the stack with no layer, for an unknown cause. So the zero of these shifts is unsure by about that much, and those from the blank were mostly more negative than the measured ones.", "threshold_shift_of_all_cells_V": {"mean": -0.804, "standard_error": 0.074, "cells": 128, "mean_from_the_stack_with_no_layer": -0.539}, "r2SCAN": {"vacuum_step_hafnia_less_silica_eV": -0.648, "slab_gap_eV": 2.979, "highest_filled_state_shares": {"O": 0.93, "Si": 0.0, "Hf": 0.04, "Nb": 0.02, "Ba": 0.01}, "lowest_empty_state_shares": {"O": 0.33, "Si": 0.0, "Hf": 0.06, "Nb": 0.6, "Ba": 0.0}, "threshold_shift_V": -0.911, "largest_force_left_eV_per_angstrom": 0.078, "dopants": {"Ba": {"effective_coordination_number": 5.04, "oxygen_bond_angstrom": 2.685, "share_of_its_oxygens_on_Si": 0.55, "share_of_its_oxygens_on_Hf": 0.41}, "Nb": {"effective_coordination_number": 4.74, "oxygen_bond_angstrom": 1.924, "share_of_its_oxygens_on_Si": 0.17, "share_of_its_oxygens_on_Hf": 0.72}}, "Si_O_Si_bridges": 43, "oxygens_on_one_Si": 10, "O_O_bonds": 0}, "structure_from_the_learned_potentials": {"cell_angstrom": [10.5, 10.5, 30.0], "elements": "O O Si O O O O Si Si O O Si O O O Si O O Si Si Si O O Si O O O Si O O Si Si O O O O O Si Si O O O Si Si O O Si O O Si O O O O O O O O O Si O Si Si O O O O Si Si O O Si O Hf O Hf O Hf Hf O O Hf Hf O O O O Hf O O O O O O O Hf O Hf O Hf O Hf O O Hf O O Hf O O O Hf O Hf O O O O O Hf O O O Hf O O O O Hf Hf O Hf Hf Hf O O O Hf O O O O O Hf O O Nb O Ba O O O Nb O O Nb Ba O O O O Nb Ba Ba O O", "tags": "0111010001010011100100100000110011000100101011101110101000011010111101111122111211212222112221121111121221112222222211111211121212211212222112221111111111111111111111", "positions_angstrom": [[2.293, 9.936, 7.379], [7.676, 0.599, 10.345], [4.701, 1.138, 14.028], [3.047, 5.93, 10.517], [10.026, 10.475, 7.584], [0.438, 8.646, 11.933], [7.614, 9.796, 6.275], [3.198, 8.731, 6.784], [0.568, 2.601, 8.852], [3.722, 2.329, 13.814], [9.346, 1.275, 5.487], [3.874, 9.864, 11.75], [1.461, 1.271, 8.859], [9.196, 4.045, 5.618], [6.246, 1.407, 13.52], [8.303, 7.254, 13.417], [4.313, 10.25, 13.246], [6.15, 9.936, 8.431], [1.002, 10.329, 8.278], [7.292, 2.612, 13.391], [3.392, 6.002, 7.66], [3.493, 7.612, 7.937], [8.205, 2.59, 14.756], [0.441, 7.893, 5.984], [5.853, 1.203, 6.469], [0.282, 7.858, 7.626], [1.754, 5.787, 7.727], [6.083, 5.442, 6.926], [6.925, 6.476, 12.946], [4.982, 0.02, 10.692], [0.398, 6.431, 8.436], [9.341, 2.633, 6.408], [6.474, 4.021, 13.181], [3.703, 3.419, 10.936], [2.081, 8.043, 5.712], [0.166, 2.857, 7.31], [4.703, 9.292, 6.302], [2.963, 4.371, 9.943], [6.062, 10.117, 6.814], [10.09, 9.16, 5.403], [7.388, 0.602, 16.444], [6.029, 2.026, 8.93], [3.233, 6.681, 11.932], [9.2, 10.286, 6.179], [0.829, 9.472, 9.625], [1.436, 3.793, 9.583], [0.849, 9.966, 11.155], [9.614, 5.577, 7.84], [8.019, 8.82, 13.63], [8.716, 1.405, 15.833], [9.696, 2.426, 9.79], [6.267, 6.156, 8.369], [8.779, 6.939, 14.955], [4.55, 5.86, 6.459], [2.355, 0.012, 11.522], [10.116, 6.56, 5.472], [7.469, 5.895, 6.153], [5.995, 3.833, 6.93], [8.076, 2.392, 7.387], [6.174, 0.5, 9.66], [3.695, 8.231, 11.676], [9.087, 5.544, 6.264], [8.94, 1.478, 10.901], [3.85, 4.76, 8.63], [10.226, 0.622, 11.484], [1.677, 6.494, 12.478], [9.423, 6.654, 12.344], [0.34, 7.063, 11.671], [6.465, 2.39, 7.412], [8.302, 2.427, 12.087], [0.338, 6.609, 10.067], [5.788, 5.501, 13.627], [6.444, 4.537, 20.961], [8.105, 0.611, 20.501], [4.697, 0.439, 22.588], [8.189, 1.701, 24.167], [2.961, 1.82, 20.623], [1.243, 5.962, 20.428], [2.989, 3.41, 19.193], [6.435, 2.852, 24.596], [9.998, 8.794, 17.03], [6.558, 8.468, 18.863], [9.935, 4.287, 23.064], [7.858, 2.054, 19.019], [4.696, 5.689, 22.582], [9.942, 0.41, 24.541], [1.185, 0.444, 22.583], [4.691, 6.948, 24.164], [6.269, 2.974, 17.218], [5.587, 5.592, 15.18], [9.944, 8.102, 24.594], [8.192, 8.417, 22.78], [4.694, 8.416, 22.775], [6.37, 9.806, 20.897], [4.746, 2.099, 18.885], [4.69, 1.701, 24.167], [6.318, 1.936, 20.843], [4.633, 6.079, 20.458], [9.456, 0.148, 15.183], [8.396, 8.895, 15.687], [1.137, 2.431, 18.97], [1.186, 1.702, 24.165], [4.857, 4.638, 18.99], [1.186, 3.168, 22.774], [1.188, 6.952, 24.16], [3.102, 9.806, 20.775], [9.999, 4.534, 20.657], [9.662, 3.194, 19.041], [6.445, 0.411, 24.538], [4.688, 3.163, 22.772], [2.938, 5.659, 24.526], [9.942, 9.539, 23.067], [8.184, 5.694, 22.583], [2.937, 4.282, 23.061], [8.186, 3.168, 22.776], [1.18, 5.692, 22.58], [4.756, 0.816, 15.667], [3.001, 4.529, 20.999], [2.917, 7.139, 20.762], [9.895, 8.568, 19.247], [2.819, 3.425, 17.084], [2.939, 8.099, 24.592], [2.131, 5.181, 18.834], [4.71, 0.654, 20.475], [9.913, 7.091, 20.745], [6.439, 5.659, 24.54], [6.451, 7.051, 20.492], [6.439, 8.101, 24.597], [2.755, 8.554, 19.175], [6.444, 9.534, 23.069], [8.197, 0.444, 22.585], [1.14, 0.858, 20.443], [8.234, 5.988, 20.437], [6.437, 4.286, 23.066], [1.451, 1.053, 16.262], [9.936, 2.853, 24.594], [2.939, 0.41, 24.534], [8.19, 6.949, 24.168], [2.938, 2.851, 24.592], [4.579, 7.56, 18.842], [9.899, 9.806, 20.938], [1.191, 8.419, 22.77], [9.935, 5.66, 24.536], [2.942, 9.535, 23.067], [4.382, 5.877, 12.792], [0.909, 3.631, 14.915], [5.722, 1.205, 17.194], [9.83, 1.789, 20.586], [1.749, 2.772, 12.648], [5.343, 10.28, 18.543], [6.892, 8.372, 16.863], [8.182, 9.795, 19.0], [1.164, 9.664, 16.323], [1.324, 9.002, 14.735], [9.552, 2.128, 16.987], [6.362, 3.33, 19.442], [7.97, 5.087, 16.434], [1.114, 10.014, 18.971], [8.313, 7.235, 18.8], [7.942, 4.521, 18.965], [1.108, 7.46, 18.982], [1.064, 2.959, 16.556], [6.181, 4.737, 10.26], [3.439, 6.023, 16.597], [2.665, 8.777, 17.132], [10.463, 4.297, 17.52]]}, "structure_after_r2SCAN": {"cell_angstrom": [10.5, 10.5, 30.0], "elements": "O O Si O O O O Si Si O O Si O O O Si O O Si Si Si O O Si O O O Si O O Si Si O O O O O Si Si O O O Si Si O O Si O O Si O O O O O O O O O Si O Si Si O O O O Si Si O O Si O Hf O Hf O Hf Hf O O Hf Hf O O O O Hf O O O O O O O Hf O Hf O Hf O Hf O O Hf O O Hf O O O Hf O Hf O O O O O Hf O O O Hf O O O O Hf Hf O Hf Hf Hf O O O Hf O O O O O Hf O O Nb O Ba O O O Nb O O Nb Ba O O O O Nb Ba Ba O O", "tags": "0111010001010011100100100000110011000100101011101110101000011010111101111122111211212222112221121111121221112222222211111211121212211212222112221111111111111111111111", "positions_angstrom": [[2.293, 9.936, 7.379], [7.678, 0.575, 10.313], [4.779, 1.13, 13.924], [3.068, 5.874, 10.542], [10.026, 10.475, 7.584], [0.405, 8.626, 11.908], [7.614, 9.796, 6.275], [3.198, 8.731, 6.784], [0.568, 2.601, 8.852], [3.823, 2.332, 13.687], [9.346, 1.275, 5.487], [3.882, 9.832, 11.722], [1.461, 1.271, 8.859], [9.196, 4.045, 5.618], [6.316, 1.394, 13.386], [8.323, 7.271, 13.277], [4.364, 10.222, 13.196], [6.15, 9.936, 8.431], [1.002, 10.329, 8.278], [7.326, 2.626, 13.277], [3.392, 6.002, 7.66], [3.493, 7.612, 7.937], [8.305, 2.615, 14.586], [0.441, 7.893, 5.984], [5.853, 1.203, 6.469], [0.282, 7.858, 7.626], [1.754, 5.787, 7.727], [6.083, 5.442, 6.926], [6.94, 6.484, 12.835], [4.964, 0.015, 10.655], [0.398, 6.431, 8.436], [9.341, 2.633, 6.408], [6.501, 4.026, 13.09], [3.742, 3.35, 10.873], [2.081, 8.043, 5.712], [0.166, 2.857, 7.31], [4.703, 9.292, 6.302], [2.976, 4.336, 9.938], [6.062, 10.117, 6.814], [10.09, 9.16, 5.403], [7.585, 0.561, 16.193], [6.029, 2.026, 8.93], [3.249, 6.663, 11.931], [9.2, 10.286, 6.179], [0.844, 9.453, 9.609], [1.44, 3.785, 9.582], [0.843, 9.938, 11.142], [9.614, 5.577, 7.84], [8.062, 8.843, 13.438], [8.889, 1.414, 15.606], [9.689, 2.412, 9.743], [6.267, 6.156, 8.369], [8.858, 6.989, 14.793], [4.55, 5.86, 6.459], [2.355, -0.032, 11.509], [10.116, 6.56, 5.472], [7.469, 5.895, 6.153], [5.995, 3.833, 6.93], [8.076, 2.392, 7.387], [6.168, 0.498, 9.655], [3.713, 8.203, 11.629], [9.087, 5.544, 6.264], [8.944, 1.46, 10.847], [3.85, 4.76, 8.63], [10.225, 0.607, 11.438], [1.691, 6.508, 12.464], [9.425, 6.596, 12.234], [0.358, 7.045, 11.646], [6.465, 2.39, 7.412], [8.304, 2.472, 11.958], [0.38, 6.599, 10.048], [5.848, 5.506, 13.573], [6.645, 4.539, 20.717], [8.312, 0.59, 20.261], [4.899, 0.432, 22.338], [8.391, 1.694, 23.917], [3.154, 1.821, 20.388], [1.431, 5.967, 20.185], [3.188, 3.401, 18.96], [6.637, 2.845, 24.346], [10.175, 8.82, 16.76], [6.743, 8.461, 18.646], [10.137, 4.28, 22.815], [8.045, 2.026, 18.785], [4.898, 5.682, 22.333], [10.144, 0.404, 24.291], [1.388, 0.437, 22.334], [4.893, 6.942, 23.914], [6.469, 2.947, 17.001], [5.757, 5.592, 15.129], [10.147, 8.095, 24.344], [8.394, 8.41, 22.531], [4.896, 8.409, 22.526], [6.576, 9.8, 20.652], [4.944, 2.101, 18.668], [4.892, 1.694, 23.917], [6.508, 1.939, 20.617], [4.816, 6.078, 20.217], [9.638, 0.202, 14.889], [8.522, 8.97, 15.486], [1.333, 2.412, 18.726], [1.389, 1.695, 23.916], [5.055, 4.633, 18.754], [1.388, 3.161, 22.524], [1.39, 6.945, 23.911], [3.278, 9.814, 20.529], [10.192, 4.529, 20.423], [9.85, 3.175, 18.838], [6.648, 0.404, 24.289], [4.891, 3.156, 22.522], [3.14, 5.652, 24.276], [10.144, 9.532, 22.818], [8.387, 5.688, 22.334], [3.14, 4.275, 22.812], [8.388, 3.16, 22.526], [1.382, 5.685, 22.331], [4.881, 0.807, 15.548], [3.205, 4.532, 20.748], [3.098, 7.146, 20.519], [10.088, 8.557, 18.984], [3.01, 3.42, 16.86], [3.141, 8.092, 24.342], [2.33, 5.181, 18.6], [4.897, 0.656, 20.25], [10.108, 7.092, 20.49], [6.642, 5.652, 24.29], [6.646, 7.04, 20.25], [6.641, 8.094, 24.348], [2.945, 8.555, 18.937], [6.647, 9.527, 22.82], [8.399, 0.437, 22.336], [1.343, 0.838, 20.196], [8.43, 5.983, 20.191], [6.64, 4.279, 22.817], [1.628, 1.074, 16.028], [10.139, 2.846, 24.344], [3.141, 0.403, 24.284], [8.393, 6.942, 23.918], [3.14, 2.844, 24.342], [4.76, 7.55, 18.608], [10.108, 9.797, 20.677], [1.393, 8.412, 22.52], [10.138, 5.653, 24.286], [3.144, 9.528, 22.817], [4.393, 5.879, 12.815], [1.005, 3.659, 14.736], [5.936, 1.185, 17.01], [10.031, 1.776, 20.355], [1.782, 2.627, 12.584], [5.514, 10.279, 18.346], [7.034, 8.419, 16.655], [8.378, 9.786, 18.754], [1.361, 9.686, 16.089], [1.548, 9.098, 14.476], [9.717, 2.139, 16.762], [6.556, 3.32, 19.22], [8.24, 5.028, 16.207], [1.306, 10.013, 18.701], [8.503, 7.225, 18.548], [8.137, 4.501, 18.732], [1.305, 7.453, 18.719], [1.246, 2.97, 16.37], [6.177, 4.72, 10.267], [3.576, 6.059, 16.425], [2.853, 8.784, 16.887], [10.657, 4.303, 17.336]]}, "run_times": ["melt and quench of 2 cells with the learned potential PET-MAD, 64 runs (166 atoms): 2,887 to 5,037 s each on 4 vCPUs (AMD EPYC, Intel Xeon).", "r²SCAN relaxation, 128 runs (166 atoms): 111 to 1,310 s each on 16 vCPUs (AMD EPYC, Intel Xeon).", "HSE06 single point, 4 runs (166 atoms): 377 to 458 s each on 16 vCPUs (AMD EPYC)."]}